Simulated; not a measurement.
{"formula": "Cd3P2", "space_group": "P4_2/nmc", "property": "electric field gradients and quadrupole couplings", "method": {"name": "r²SCAN", "program": "dft", "known_error": "In our tests on 74 crystals, 83 quadrupole couplings of various elements lay typically 10% from the measured ones, and within 25% four times in five, though small ones can be far off."}, "notes": ["The gradients are for atoms at rest. Vzz is the tensor's principal value of largest size. A site's number counts its element's sites in the structure's order."], "caution": "The crystal's structure or ground state is in some doubt; see the notes after the results.", "values": {"sites": {"Cd1": {"Vzz_1e21_V_per_m2": 17.1, "asymmetry": 0.24, "Vzz_axis": "at 80° to its shortest bond (to P)"}, "Cd2": {"Vzz_1e21_V_per_m2": -15.3, "asymmetry": 0.46, "Vzz_axis": "at 27° to its shortest bond (to P)"}, "Cd3": {"Vzz_1e21_V_per_m2": 15.3, "asymmetry": 0.1, "Vzz_axis": "at 80° to its shortest bond (to P)"}, "P1": {"Vzz_1e21_V_per_m2": -1.52, "asymmetry": 0.21}, "P2": {"Vzz_1e21_V_per_m2": -1.26, "asymmetry": 0.46}, "P3": {"Vzz_1e21_V_per_m2": -1.21, "asymmetry": 0.23}}}, "structure": {"origin_choice": 2, "cell": {"a": 8.788, "c": 12.341}, "sites": [["Cd", "8g", 0.25, 0.0398, 0.1325], ["Cd", "8g", 0.25, 0.5068, 0.3998], ["Cd", "8g", 0.25, 0.5355, 0.8511], ["P", "4c", 0.75, 0.25, 0.0073], ["P", "4d", 0.25, 0.25, 0.4906], ["P", "8f", 0.0075, 0.9925, 0.25]], "relaxed_in": "r²SCAN", "starting_structure": "a calculated one from the Materials Project"}, "ground_state": {"method": "r²SCAN", "program": "dft", "energy_above_hull_meV_per_atom": 0, "magnetic_order": "none"}, "notes_on_the_results": {"notes": ["The remaining notes are on the crystal's structure and ground state.", "Only estimates put some other structures of this formula higher, so one may still be lower. They rest partly on a stored DFT result in the DFT code's r²SCAN+rVV10, shifted by a fit to the scale of the DFT code's r²SCAN, and partly on a structure that a learned potential relaxed, and DFT didn't.", "In r²SCAN, a gap as narrow as this crystal's is often half the real one, or less."]}, "run_times": {"this_property": ["r²SCAN single point with electric field gradients (40 atoms, 36 k-points): 22 s on 16 vCPUs (Intel Xeon)."]}}